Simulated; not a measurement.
{"film": "amorphous In–Ga–Zn oxide (In:Ga:Zn = 1:3:6)", "defect": "one added H", "method": "Plane-wave PAW DFT in VASP 6.6.1, with the potentials In_d, Ga_d_GW, Zn, O and H, at 450 eV, in a periodic amorphous cell of about 72 metal atoms, made self-consistent at the one k-point (¼, ¼, ¼). Each run begins with a rough one in PBEsol, which in a charged cell gives a BRMIX warning, as it starts from neutral atoms. Every run is a single point at a structure that r²SCAN relaxed in our DFT code, in a cell that a learned potential had quenched. A defect's structure is a minimum from a search about one site. It needn't be the lowest there, nor its charge the stable one. The cell has one defect for about 100 O, and a uniform background cancels any charge. Its O are matched to the perfect film's by the least movement, which also names any vacant site, and a distance from the defect is from the nearest of that site and its H. r²SCAN and LAK are meta-GGAs, and HSE06 is a screened hybrid. A shift is a core electron's binding energy, as XPS sees it, less its element's mean in the perfect cell. An initial-state shift has no hole, and is that of the depth of r²SCAN's 1s level, for the metals too. A shift with the hole comes from the cost in total energy of taking an electron from one atom's O 1s, In 3d, Ga 2p or Zn 2p shell and out of the cell, while the valence electrons relax, without spin, and the atoms and the other core electrons are held. That cost less the 1s level's depth is set against its mean over eight O, or two atoms of that metal, drawn at random from the perfect cell, and the difference is added to the initial-state shift. A defect's cell is aligned with the perfect one on the levels of the half of the atoms that lie furthest from the defect. The atoms described are any hydroxyl's O, the nearest metal to any H on metal and, where electrons are trapped, the nearby metal or pair of metals whose spheres gain most s electrons in r²SCAN. Beside an H, those must also match the metals that hold the electrons in our DFT code. If that leaves no O or no metal, the most changed one is added, which is that within 4 Å whose 1s level the defect moves most, up or down. In, Ga and Zn count as bonded to O within 2.65, 2.35 and 2.5 Å, and to H within 2.45, 2.2 and 2.25, and H to O within 1.3.", "film's_making": "The film is modelled by 8 cubic, periodic and stoichiometric cells of 154 atoms, with no surface and no hydrogen of their own. A learned potential cooled each from a melt, at 10 K/ps from 1,900 to 700 K, at no pressure. r²SCAN relaxed the cells to zero pressure, though a cube keeps a shear stress of about 1 GPa, and aged them: it put a vacancy (neutral, and +2) or a proton at each O, or a hydride beside each metal atom, relaxed, undid that and relaxed again, and kept any form that was over 0.04 eV lower with no O–O or metal–metal bond. A wider search can still find lower ones. A sputtered or ALD film isn't made so, and its structure may differ.", "known_errors": "An initial-state shift can have the wrong sign beside a defect: in our first 450 or so defects, r²SCAN's hole added 0.4 to 1.0 eV at a hydroxyl, and took 0.3 to 1.0 eV from a metal with trapped electrons, 0.2 ± 0.1 from a hydride's metal and 0.1 ± 0.2 from an O beside a vacancy. Beside a charged defect that was alone, with no free carriers, the shifts would be roughly 0.2 eV higher for each positive charge and lower for each negative one, which can be 100% of them, and that isn't added. The few drawn atoms leave the zero of the shifts with a hole unsure by about 0.04 eV, or 8% of a shift of 0.5 eV. In five defects' cells, a cutoff of 600 eV or four k-points moved r²SCAN's shifts by at most 0.01 eV, or 2% of their mean size. Between gases, such shifts were within about 5% of those of PySCF with all electrons, though each metal had only two or three gases. No larger cell was tried, and no second code has repeated a film.", "lab_check": "Against hydroxyls' measured O 1s shifts in eight crystalline hydroxides and oxyhydroxides, r²SCAN's were 14% (0.16 eV) off on average, mostly too small, which passes our bar of 25%. LAK's and HSE06's were 12% off. In amorphous InGaZnO₄, ZnGa₂O₄ and ZnAl₂O₄, seven separations of O 1s from a metal's line, less the same in that metal's own oxide, were 92% (0.23 eV) off in r²SCAN, which misses that bar, though the sources themselves scatter by 0.1 to 0.3 eV. The shifts of metal–metal bonds in GaSe and InSe had the right sign and were 33% too small, but are too few for a test. No shift at a vacancy or a hydride was checked.", "series": "XPS shifts: added H atoms in amorphous In–Ga–Zn oxide (In:Ga:Zn = 1:3:6)", "cell": {"name": "cell 6, site 112", "atoms_with_no_defect": "In7 Ga21 Zn42 O84", "side_Å": 12.43, "film's_density_g/cm³": 5.44}, "charge": "−1", "hydrogen_is": "a hydroxyl", "atoms_within_4_Å_of_the_defect_or_described_below,_by_their_numbers_in_this_cell,_xyz_in_Å": "H 154: 0.00 0.00 0.00; O 119: -0.73 0.41 0.52; O 107: 0.96 -1.33 -0.61; Zn 33: -1.48 -0.96 -1.86; Zn 32: -0.52 -0.29 2.54; Zn 34: -2.37 -0.89 0.66; Ga 10: -0.64 2.35 1.04; Zn 60: 1.36 -1.96 1.39; O 151: -1.61 -2.35 -0.48; O 146: 1.46 -0.37 2.54; O 72: 1.18 2.47 1.12; Zn 30: 2.40 1.03 1.47; O 112: -3.00 0.00 -1.05; Ga 18: 0.24 -3.04 -0.93; O 152: -1.29 2.91 -0.68; O 71: -1.16 1.63 2.77; In 1: 2.95 -1.64 -1.11; O 93: 3.56 0.39 0.00; Zn 63: -2.71 1.83 -1.68; O 104: 0.45 -3.66 0.83; O 86: -1.22 -0.70 -3.65; Zn 56: -0.28 3.06 -2.48; Zn 37: -2.15 -2.00 3.02", "about_this_form": ["In r²SCAN this form's highest filled level lies over the conduction edge or within 0.3 eV of it, so in a larger cell the band may take its electrons.", "Its H is bonded as at charge +1, and metals nearby trap the two further electrons. Except in Ga-rich films with no In, such forms nearly always lie over their site's form at +1 in HSE06, even with the Fermi level at the conduction edge.", "The film doesn't go back once this defect is undone, so its changes include a lasting rearrangement."], "atoms": [{"line": "O 1s of atom 119", "is": "a hydroxyl's O", "neighbours_(and_how_many_O_each_metal_has)": "Ga at 2.00 Å (5 O), Zn at 2.10 Å (4 O), Zn at 2.15 Å (3 O); H at 0.987 Å", "from_the_defect_Å": 0.99, "in_the_perfect_film": "Zn at 1.93 Å (4 O), Zn at 1.95 Å (4 O), Zn at 1.98 Å (4 O), Zn at 2.04 Å (5 O)", "moved_from_there_Å": 2.32, "initial-state_shift_in_r²SCAN_eV": 0.39, "of_which_the_change_from_the_perfect_film_eV": 0.55, "shift_with_the_hole_eV": {"r²SCAN": 0.81, "LAK": 0.9, "HSE06": 0.8}}, {"line": "Zn 2p of atom 32", "is": "a metal with a share of the trapped electrons", "neighbours": "O at 1.99, 2.03 and 2.15 Å; nearest metal Zn at 2.41 Å", "from_the_defect_Å": 2.61, "in_the_perfect_film": "O at 1.95, 1.97, 2.00 and 2.01 Å; nearest metal Zn at 2.75 Å", "moved_from_there_Å": 0.76, "s_electrons_gained_in_r²SCAN": 0.12, "initial-state_shift_in_r²SCAN_eV": 0.81, "of_which_the_change_from_the_perfect_film_eV": 0.68, "shift_with_the_hole_eV": {"r²SCAN": 0.02, "LAK": -0.02, "HSE06": -0.06}}, {"line": "Zn 2p of atom 37", "is": "a metal with a share of the trapped electrons", "neighbours": "O at 1.90, 2.05 and 2.19 Å; nearest metal Zn at 2.41 Å", "from_the_defect_Å": 4.21, "in_the_perfect_film": "O at 1.85, 1.93, 1.98 and 2.11 Å; nearest metal Zn at 2.61 Å", "moved_from_there_Å": 0.21, "s_electrons_gained_in_r²SCAN": 0.07, "initial-state_shift_in_r²SCAN_eV": 0.55, "of_which_the_change_from_the_perfect_film_eV": 0.44, "shift_with_the_hole_eV": {"r²SCAN": -0.29, "LAK": -0.34, "HSE06": -0.38}}], "other_atoms_within_4_Å": {"columns": "the atom (and its neighbours), its distance from the defect in Å, its initial-state shift in r²SCAN, and the change in that from the perfect film, in eV", "rows": ["O 107 (InGaZn, was InGaZn2) 1.75 -0.03 -0.18", "Zn 33 (4 O) 2.57 0.51 0.05", "Zn 34 (4 O) 2.62 0.42 0.12", "Ga 10 (5 O, was 4 O) 2.64 0.03 -0.12", "Zn 60 (4 O, was 5 O) 2.76 0.70 0.50", "O 151 (InGaZn2) 2.89 -0.19 0.39", "O 146 (InZn3) 2.95 0.62 0.34", "O 72 (GaZn2) 2.96 -0.47 -0.15", "Zn 30 (4 O) 2.99 0.25 0.10", "O 112 (GaZn3) 3.17 -0.05 -0.34", "Ga 18 (5 O) 3.18 -0.02 0.12", "O 152 (InGaZn2) 3.26 0.02 -0.26", "O 71 (GaZn3) 3.42 0.23 -0.34", "In 1 (6 O) 3.56 -0.30 -0.04", "O 93 (In2Zn2) 3.58 0.14 -0.07", "Zn 63 (4 O) 3.68 -0.10 0.02", "O 104 (InGaZn2) 3.78 0.30 0.26", "O 86 (GaZn2) 3.91 -0.69 -0.31", "Zn 56 (4 O) 3.95 0.09 -0.14"]}, "initial-state_shifts_in_r²SCAN_of_the_cell's_83_O_other_than_a_hydroxyl's": {"mean_change_from_the_perfect_film_of_the_10_within_4_Å_eV": -0.07, "greatest_eV": {"here": 0.91, "at_the_same_sites_in_the_perfect_film": 1.05}, "number_over_+0.8_eV": {"here": 2, "at_the_same_sites_in_the_perfect_film": 3}}, "rough_addition_to_the_shifts_beside_the_defect_if_it_were_alone,_with_no_background_or_free_carriers,_as_a_point_charge_in_the_film's_calculated_static_permittivity_eV": -0.24, "mean_seconds_for_one_hole_on_16_vCPUs,_with_the_last_two_starting_from_r²SCAN's_orbitals": {"the start in PBEsol": 196, "r²SCAN": 237, "LAK": 306, "HSE06": 2209}, "run_times": ["r²SCAN ground state, with core levels and field gradients, in VASP, 2 runs (154 to 155 atoms): 385 to 434 s each on 16 vCPUs (AMD EPYC, Intel Xeon).", "single points with a core hole in r²SCAN, then LAK, then HSE06, in VASP, 3 runs (155 atoms): 2,752 to 3,229 s each on 16 vCPUs (AMD EPYC, Intel Xeon).", "LAK ground state, with core levels and field gradients, in VASP (155 atoms): 844 s on 16 vCPUs (Intel Xeon).", "HSE06 ground state, with core levels and field gradients, in VASP (155 atoms): 3,062 s on 16 vCPUs (AMD EPYC)."]}